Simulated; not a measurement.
{"formula": "Ca3AgGa2", "space_group": "Cmmm", "property": "Bader charges", "method": {"name": "r²SCAN, with Bader's analysis of the density", "program": "our DFT code", "known_error": "In our tests on over 100 crystals, our DFT code's and VASP's mean charges of an element differed by 0.01 e in the median, and by about 0.3 e at most, in perchlorates, where our DFT code's match a calculation with all the electrons."}, "notes": ["A Bader charge is not an oxidation state: in a salt it's usually smaller, and in an alloy it also counts how the atoms share the space.", "Our own script averages the atoms' charges, and gives any maximum of the density on a bond between two like atoms of a non-metal or metalloid to those atoms.", "Electrons between the atoms, as in an electride, count as an atom's unless the density has a maximum there."], "structure": {"cell": {"a": 5.182, "b": 15.577, "c": 3.646}, "sites": [["Ca", "2a", 0, 0, 0], ["Ca", "4i", 0, 0.3331, 0], ["Ag", "2c", 0.5, 0, 0.5], ["Ga", "4j", 0, 0.1681, 0.5]], "relaxed_in": "r²SCAN", "starting_structure": "a calculated one from the Alexandria database"}, "values": {"mean_charges_e": {"Ca": 1.32, "Ag": -1.28, "Ga": -1.33}, "mean_basin_volumes_Å3": {"Ca": 14.9, "Ag": 33.9, "Ga": 34.3}}, "ground_state": {"method": "r²SCAN", "program": "our DFT code", "energy_above_hull_meV_per_atom": 46, "magnetic_order": "none"}, "run_times": {"this_property": ["Our DFT code, r²SCAN single point with Bader charges (6 atoms, 640 k-points): 23 s on 4 vCPUs (AMD EPYC)."]}}